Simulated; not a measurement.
{"formula": "HfFe5P3", "space_group": "P2_1/m", "property": "Bader charges", "method": {"name": "r²SCAN, with Bader's analysis of the density", "program": "our DFT code", "known_error": "In our tests on over 100 crystals, our DFT code's and VASP's mean charges of an element differed by 0.01 e in the median, and by about 0.3 e at most, in perchlorates, where our DFT code's match a calculation with all the electrons."}, "notes": ["Sites are numbered by element in the order of the structure's list, and are given only where an element's atoms differ by 0.05 e or more.", "A Bader charge is not an oxidation state: in a salt it's usually smaller, and in an alloy it also counts how the atoms share the space.", "Our own script averages the atoms' charges, and gives any maximum of the density on a bond between two like atoms of a non-metal or metalloid to those atoms.", "Electrons between the atoms, as in an electride, count as an atom's unless the density has a maximum there.", "The values leave out spin–orbit coupling.", "The remaining notes are on the crystal's structure and ground state.", "r²SCAN puts the magnetic metals Cr, Fe and Co too low in energy beside many of their compounds, so one that has been made can seem unstable, most of all where that element is among its competing phases.", "r²SCAN can give a metal moments that are too large, or that the real one lacks, and can choose the wrong order."], "values": {"mean_charges_e": {"Hf": 1.79, "Fe": 0.26, "P": -1.04}, "charges_of_unlike_sites_e": {"Fe1": 0.1, "Fe2": 0.29, "Fe3": 0.1, "Fe4": 0.51, "Fe5": 0.32, "P1": -1.09, "P2": -1.06, "P3": -0.96}, "mean_basin_volumes_Å3": {"Hf": 12.5, "Fe": 10.2, "P": 14.6}}, "structure": {"cell": {"a": 6.482, "b": 3.669, "c": 9.161, "beta": 100.11}, "sites": [["Hf", "2e", 0.1958, 0.25, 0.2905], ["Fe", "2e", 0.0792, 0.25, 0.5929], ["Fe", "2e", 0.3748, 0.25, 0.0119], ["Fe", "2e", 0.4665, 0.25, 0.5924], ["Fe", "2e", 0.687, 0.25, 0.2309], ["Fe", "2e", 0.8761, 0.25, 0.9953], ["P", "2e", 0.0968, 0.25, 0.8272], ["P", "2e", 0.5657, 0.25, 0.8254], ["P", "2e", 0.7456, 0.25, 0.4818]], "relaxed_in": "r²SCAN", "starting_structure": "a guess, made by putting other elements into another crystal's structure, and relaxing or resizing it with learned potentials"}, "ground_state": {"method": "r²SCAN", "program": "our DFT code", "energy_above_hull_meV_per_atom": 5, "magnetic_order": "ferrimagnetic", "kind_of_order_is_decided_in_this_method": false}, "notes_on_the_results": {"notes": ["The remaining notes are on the crystal's structure and ground state.", "The crystal lies 5 meV per atom above another structure of this formula, one built by analogy with a form of ZrCr₅P₃, in space group P2_1/m, which starts out like this one and relaxes to a lower minimum."]}, "run_times": {"this_property": ["Our DFT code, r²SCAN single point with Bader charges (18 atoms, 392 k-points, spin-polarised): 3.1 min on 16 vCPUs (Intel Xeon)."]}}